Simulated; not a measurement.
{"formula": "Nb2Ni2Al", "space_group": "Cmmm", "property": "relaxed structure and formation energy", "method": {"name": "r²SCAN", "program": "dft", "known_error": "On alloys and other crystals with few anions or none in our tests, it missed measured formation enthalpies by 0.05 eV per atom and volumes by 1.5% on average. Its competing phases and elements may have used any of our builds. Put on one zero, their energies agreed within 0.13 meV per atom in nine of ten, but about one magnetic run in fifty ended in another state."}, "notes": ["A learned potential took the relaxation's first steps, and DFT finished it. No distortion of lower symmetry was looked for, except any that an order of spins or orbitals brings, so the crystal may be unstable against one.", "The hull is built from a list of measured and predicted phases of these elements, in the same method. Most of those were relaxed by a learned potential and then loosely by DFT, which in a few left the potential's cell as it was.", "In our tests the cohesive energies of 22 transition metals missed by 0.4 eV per atom on average, and a compound carries its elements' errors in proportion.", "The states at the Fermi level are averaged over about 0.1 eV.", "The formation energy is relative to bcc Nb, ferromagnetic fcc Ni and fcc Al.", "Our list of phases has no other structure of this formula, so none was compared."], "structure": {"cell": {"a": 4.14, "b": 12.512, "c": 2.747}, "sites": [["Nb", "4i", 0, 0.1224, 0], ["Ni", "4j", 0, 0.3039, 0.5], ["Al", "2c", 0.5, 0, 0.5]], "relaxed_in": "r²SCAN", "before_relaxation": {"source": "a calculated one from the Alexandria database", "space_group": "Cmmm", "cell": {"a": 4.176, "b": 12.589, "c": 2.774}, "sites": [["Nb", "4i", 0, 0.1213, 0], ["Ni", "4j", 0, 0.3038, 0.5], ["Al", "2c", 0.5, 0, 0.5]]}}, "values": {"formation_energy_eV_per_atom": -0.323, "energy_above_hull_meV_per_atom": 65, "cohesive_energy_eV_per_atom": 5.48, "band_gap_eV": 0.0, "states_at_fermi_level_per_eV_per_atom": 0.61, "unenhanced_sommerfeld_coefficient_mJ_per_K2_per_mol_of_atoms": 1.44, "density_g_per_cm3": 7.71, "volume_Å3_per_atom": 14.23, "magnetic_order": "none", "dimensions_of_bonding": 3, "is_polar": false, "nearest_neighbours_Å": {"Ni–Al": 2.45, "Nb–Ni": 2.65}, "neighbours": {"Nb": "6 Ni at 2.65 Å, 3 Nb (2 at 2.75 and 1 at 3.06 Å) and 4 Al at 2.92 Å", "Ni": "1 Al at 2.45 Å, 4 Ni (2 at 2.47 and 2 at 2.75 Å) and 6 Nb at 2.65 Å", "Al": "2 Ni at 2.45 Å (180° apart), 2 Al at 2.75 Å and 8 Nb at 2.92 Å [cuboctahedron]"}, "lowest_mixture_of_other_formulas": [{"formula": "Ni2NbAl", "space_group": "P6_3/mmc", "share_of_atoms": 0.4, "formation_energy_eV_per_atom": -0.47, "structure_is_from": "Alexandria"}, {"formula": "Nb2Ni", "space_group": "I4/mcm", "share_of_atoms": 0.3, "formation_energy_eV_per_atom": -0.169, "structure_is_by_analogy": true}, {"formula": "NbNiAl", "space_group": "Imma", "share_of_atoms": 0.3, "formation_energy_eV_per_atom": -0.497, "structure_is_from": "Alexandria"}], "energy_above_that_mixture_meV_per_atom": 65}, "notes_on_the_results": {"notes": ["No lower state came from starting with parallel or opposed spins."]}, "run_times": {"relaxation_and_ground_state": ["The learned potential PET-OMat, first guess at the structure, which DFT may not use (5 atoms): 9 s on 4 vCPUs (AMD EPYC).", "r²SCAN single point, 12 runs: from 8 s (5 atoms, 480 k-points, light settings) to 33 s (10 atoms, 216 k-points, spin-polarised, light settings) on 4 vCPUs (Intel Xeon), summing to 3.6 min.", "r²SCAN single point (10 atoms, 216 k-points, spin-polarised, light settings): 15 s on 16 vCPUs (Intel Xeon).", "r²SCAN relaxation (5 atoms, 486 k-points, 6 steps): 20 s on 4 vCPUs (Intel Xeon).", "r²SCAN single point with band energies (5 atoms, 640 k-points, bands at 472 k-points): 18 s on 4 vCPUs (Intel Xeon).", "Together these used 22 vCPU-minutes."]}}